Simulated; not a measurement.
{"defect": "a dangling bond on Si, backed by two N and one O", "passivant": "CH₃", "place": "1.9 Å into the amorphous Si₄O₅N₂ from interface 1, Si(001) under Si₄O₅N₂", "stack": "Si₄O₅N₂ on Si(001)", "series": ["one dangling bond's passivants (at H150, a dangling bond on Si, backed by two N and one O) in a stack of Si₄O₅N₂ on Si(001), by the passivant", "CH₃ on the dangling bonds in a stack of Si₄O₅N₂ on Si(001)"], "model": "The clean cell has 236 atoms and is 11.5 × 11.5 Å in the plane. It repeats 18 Å of Si and 11 Å of amorphous Si₄O₅N₂, with no vacuum. In the plane the Si has r²SCAN's lattice constant (a = 5.444 Å). The film is one small, fully bonded network of about 2.4 g/cm³, which stands in for the glass. The channel's atoms with one, two and three bonds to O or N number 4, 4 and 1 at interface 1, and 4, 5 and 3 at interface 2. The cell is one of 48 networks that were annealed by switching bonds under a model of springs, with six H atoms on chosen sorts of site. The learned potential PET-MAD relaxed the lowest, and r²SCAN chose among eight for a low energy, a clean gap, a small field in the channel and a usual density. The cell was aged until 47 anneals and pushes with PET-MAD proposed nothing that r²SCAN put 0.01 eV lower. r²SCAN then relaxed its atoms and its period. A real interface has many local structures, and this is only one.", "method": "Plane-wave PAW DFT in our DFT code, with waves that fade out about a cutoff of 510 eV and end at 561, the one k-point (¼, ¼, ¼) and 0.01 eV of Gaussian smearing. The meta-GGA r²SCAN and the screened hybrid HSE06 each relaxed all the atoms, at a fixed lattice. The learned potential PET-MAD, which knows no charge, relaxed 12 starts of the bare defect and 70 with the passivant, and proposed their forms. Rough neutral single points, and then the relaxed states' orbitals, suggested which charges could be stable with the Fermi level between about -1.6 and 2.7 eV on HSE06's scale below. No charge past ±4 was tried, nor past ±2 in a cell that differs from the clean one only by an O atom or an added H. r²SCAN relaxed the likeliest forms, and any that were built by rule, with the charge +1, 0 or −1 when bare and 0 with the passivant. In each charge that the passivated one held, it also relaxed any new form among the lowest two that another learned potential found from those forms and 32 or more distortions. For the passivated defect that search had two rounds, whose starts and forms are counted together, repeats included. The second had more and other distortions, and handed up to twice as many forms to r²SCAN. HSE06 relaxed the lowest of them, and further starts. Each charge's lowest state was then solved again with a free spin and a search for lower electronic states. A charge counts only if it stays at the defect, and its periodic images are removed by this study's own solution of Komsa and Pasquarello's model for layered dielectrics. The single points are only of the charges that HSE06 holds. So small a cell can't show a shallow level. A layer's band edges are calculated apart, in the same functional on a k-mesh, and lined up by the potential at its inner atoms. They are the bulk material's, and lack a thin layer's confinement, though a monolayer's are those of the lone sheet. A crystal's have r²SCAN's shift from spin–orbit coupling, which nothing else has, and a glass's lie in the tails of its bands. No energy has vibrations or temperature.", "known_errors": "Against 10 measured activation energies of H₂'s reaction with dangling bonds and of the H's loss, with zero-point terms, HSE06 was 0.35 eV off on average (16% of their size). That missed our marks, but beat predicting no change between like cases. The others' mean misses were: HISS 0.36 eV (17%), r²SCAN 0.39 eV (18%). At the Si and Ge of a channel, its barriers counted from H₂ in the gas were on average 0.33 eV too low (21%), and its energies to free an H atom 0.48 eV too high (18%). Some of the measured barriers count from H₂ dissolved in the oxide, which could move that first error by 0.1 eV (6%) either way. Those are all in Si, SiGe, SiC or SiO₂, and no other material's, passivant's or step's energy was checked. r²SCAN's anharmonic X–H stretches were on average 2.6% from 12 measured ones, some of them on free surfaces. That failed our check, as it did no better between like cases than predicting no change. Against 10 measured levels of dangling bonds at Si and SiC under SiO₂, HSE06 was 0.58 eV off on average (28% of the gap). That failed our check, as it did no better between like cases than predicting no change. On Si its +1/0 levels were on average 0.31 eV too low (28%), and its 0/−1 levels 0.13 eV too high (12%). On SiC those of a C adatom over a second-layer C, which may not be the measured centre, were 2.01 eV too high (62%). Against 46 measured levels of main-group defects in bulk crystals, placed in the middle of such stacks' channels, HSE06 gave a value for 43, and was 0.13 eV off on average (7% of the gap). That missed our marks, but beat predicting no change between like cases. Against 24 measured levels of transition metals placed likewise, HSE06 was 0.18 eV off on average (13% of the gap). That passed our check. Against 9 measured levels in insulators, which are less surely assigned, HSE06 gave a value for 7, and was 0.54 eV off on average (8% of the insulator's calculated gap), mostly too low. That missed our marks, but beat predicting no change between like cases. Against 36 measured valence offsets at insulators, HSE06 was 0.73 eV off on average (36% of their size), mostly too low. That missed our marks, but beat predicting no change between like cases. HSE06's isotropic hyperfine couplings were a median of 22% from 9 measured ones. That missed our marks, but beat predicting no change between like cases. A 4×4 k-mesh moved r²SCAN's formation energies of seven defects by up to 0.03 eV (about 1%) in a stack on Si that is 12 Å wide, and a Si vacancy's by 0.18 eV (about 5%) in one of 11 Å. The search for forms had one round unless the method says two, and it can miss a lower one, above all in a glass. After one round, a harder search put some charge over 0.1 eV lower in r²SCAN in 18 of 70 random defects, by 0.55 eV on average (19% of those formation energies) and up to 1.3. After two, a third round did so in 8 of 50 others, by 0.47 eV on average (23% of those formation energies) and up to 1.0. A state with fewer than two unpaired electrons had our DFT code's light search for lower electronic states, and its standard one lowered none of 180 such states. In 139 defects, VASP's r²SCAN levels on the same structures differed by 0.02 eV on average (0.8% of the first layer's HSE06 gap). In 73 cases drawn at random, a wider search from another seed found a passivated form over 0.1 eV lower in r²SCAN for 21, by up to 3.44 eV (74% of its binding energy). In 69 cases, VASP's r²SCAN binding energy on the same structures differed by 0.03 eV on average (0.5%).", "notes": ["The stack was built round an H atom at this site, so a larger passivant may have less room than one that was there as the insulator grew.", "In each charge the search preferred forms in which the passivant stays as a cap on that atom. One with other bonds can be lower.", "Bare: The defect may have further levels in its own layer's wider gap, since a charge whose orbital lies in the bands of Si can't be kept on it here.", "Bare: At a level outside the gap of Si, one of the two charges would in time give its carrier to those bands. It stays at the defect here, since this thin cell's gap is wider or its own atoms hold it.", "With the passivant: No other charge was run, as no form had an orbital at the defect that could take one in that range. This cell can't show a shallow level.", "With the passivant: The defect may have further levels in its own layer's wider gap, since a charge whose orbital lies in the bands of Si can't be kept on it here."], "conventions": "Edges, levels and orbitals count from each functional's own valence edge of Si, where that layer comes nearest to the bare defect. A built-in field makes that edge vary with depth, which moves any energy that changes the charge. A binding energy is what it takes to remove the passivant, and a reaction energy is negative where passivation gives energy off. A solid element has its r²SCAN structure, a dense k-mesh, and no spin unless it's Cr, Mn, Fe, Co or Ni. An energy at an edge or at mid-gap has the Fermi level there in Si, and each defect in its lowest held charge. Atoms keep their numbers in the clean stack, added ones follow those, and z runs across the layers. Each near atom is at its periodic image nearest the defect, so a bond may cross the cell's edge. An IAO charge is an atom's charge in our DFT code's intrinsic atomic orbitals.", "band_edges_eV": {"HSE06": {"Si": {"valence": 0.0, "conduction": 1.13}, "amorphous Si₄O₅N₂": {"valence": -2.43, "conduction": 3.57}}, "HISS": {"Si": {"valence": 0.0, "conduction": 1.41}, "amorphous Si₄O₅N₂": {"valence": -2.76, "conduction": 4.1}}, "TASK": {"Si": {"valence": 0.0, "conduction": 1.0}, "amorphous Si₄O₅N₂": {"valence": -2.32, "conduction": 4.3}}, "r²SCAN": {"Si": {"valence": 0.0, "conduction": 0.76}, "amorphous Si₄O₅N₂": {"valence": -2.04, "conduction": 3.0}}, "G₀W₀ from HSE06, in the bulk crystal, on HSE06's scale, with no like correction to the defect's levels": {"known_error": "G₀W₀'s edges aren't shown to be better than the hybrids'. It has no vertex terms or vibrations, its gap of Si is 1.41 eV, or 26% over the 1.12 measured at room temperature, and a start from r²SCAN made seven crystals' gaps 6 to 15% narrower.", "Si": {"valence": -0.55, "conduction": 0.86}}}, "binding_energy_eV": {"against a free CH₃ radical": {"with both in charge 0": {"HSE06": 3.63, "HISS": 3.67, "r²SCAN": 3.6}, "at the valence edge": {"HSE06": 2.5, "HISS": 2.38, "r²SCAN": 2.91}, "at mid-gap": {"HSE06": 3.06, "HISS": 3.09, "r²SCAN": 3.29}, "at the conduction edge": {"HSE06": 3.63, "HISS": 3.67, "r²SCAN": 3.6}}}, "reaction_energy_at_mid-gap_eV": {"exchanging atoms with graphite and H₂ molecules": {"HSE06": -1.95, "HISS": -2.09, "r²SCAN": -2.19}, "from CH₄, giving off 1/2 H₂": {"HSE06": -0.58, "HISS": -0.64, "r²SCAN": -0.95}}, "effect on the gap of Si": {"bare, it has the charge +1 across the gap, as a fixed charge or an ionised donor; with the passivant, it is neutral across the gap": ["HSE06"], "bare, it has a deep level in the gap; with the passivant, it is neutral across the gap": ["HISS", "r²SCAN"]}, "lowest_held_charges_as_the_Fermi_level_rises_through_that_gap": {"bare": {"HSE06": ["+1"], "HISS": ["+1", "0"], "TASK": ["+1", "0"], "r²SCAN": ["+1", "0"]}, "passivated": {"HSE06": ["0"], "HISS": ["0"], "r²SCAN": ["0"]}}, "charge_transition_levels_eV": {"bare": {"+1/0": {"HSE06": 1.13, "HISS": 1.29, "TASK": 0.68, "r²SCAN": 0.69}, "0/−1": {"HSE06": 1.59, "HISS": 1.98, "TASK": 1.59, "r²SCAN": 1.36}}, "passivated": "No deep level was found."}, "agreement_of_the_functionals": {"spread_of_the_binding_energy_at_mid-gap": "0.23 eV, or 8% of HSE06's binding energy", "all_give_the_reaction_with_the_elements_one_sign": true, "all_give_one_effect_on_the_gap": false}, "bare_at_mid-gap_in_HSE06": [{"charge": "+1", "net_spin_moment_mu_B": 0, "atoms": [{"atom": "Si149", "bonds_angstrom": {"O197": 1.597, "N126": 1.69, "N128": 1.751, "N131": 1.891}, "bond_angles_degrees": [86.8, 87.5, 114.0, 119.5, 120.1, 120.6], "iao_charge": 1.62, "iao_charge_in_the_clean_stack": 1.38}], "new_bonds_angstrom": {"N131–Si149": 1.89}, "largest_move_of_a_host_atom_angstrom": {"within 5 Å": 0.8, "beyond": 0.16}, "included_correction_for_periodic_images_eV": 0.1}], "passivated_in_HSE06": [{"charge": "0", "net_spin_moment_mu_B": 0, "atoms": [{"atom": "C237", "bonds_angstrom": {"H238": 1.083, "H239": 1.087, "H240": 1.092, "Si149": 1.851}, "bond_angles_degrees": [102.2, 107.8, 108.0, 108.8, 113.4, 116.0], "iao_charge": -0.85}, {"atom": "H238", "bonds_angstrom": {"C237": 1.083}, "iao_charge": 0.19}, {"atom": "H239", "bonds_angstrom": {"C237": 1.087}, "iao_charge": 0.2}, {"atom": "H240", "bonds_angstrom": {"C237": 1.092}, "iao_charge": 0.2}, {"atom": "Si149", "bonds_angstrom": {"O197": 1.631, "N126": 1.76, "N128": 1.787, "C237": 1.851}, "bond_angles_degrees": [100.2, 103.2, 103.9, 107.8, 118.6, 124.3], "iao_charge": 1.5, "iao_charge_in_the_clean_stack": 1.38}], "new_bonds_angstrom": {"Si149–C237": 1.85, "C237–H238": 1.08, "C237–H239": 1.09, "C237–H240": 1.09}, "largest_move_of_a_host_atom_angstrom": {"within 5 Å": 0.22, "beyond": 0.05}, "included_correction_for_periodic_images_eV": 0.0, "near_atoms_angstrom": {"C237": [-0.1, -0.03, 0.1], "H240": [-0.49, -0.78, -0.59], "H239": [-0.88, 0.7, 0.3], "H238": [0.14, -0.54, 1.03], "Si149": [1.33, 0.66, -0.84], "O197": [0.68, 0.73, -2.34], "N128": [2.74, -0.42, -0.57], "O190": [-0.1, 1.14, 2.72], "O196": [2.33, 0.39, 1.86], "N126": [1.99, 2.27, -0.61], "O205": [0.29, -2.37, -2.38], "Si161": [1.48, 1.51, 2.65], "O215": [-0.38, 3.39, 0.14], "Si179": [3.25, -0.67, 1.04], "O223": [-2.36, 2.36, -1.12], "Si175": [1.23, 3.4, 0.4], "Si111": [0.05, 0.48, -3.83], "O227": [2.87, -2.16, 1.54], "Si160": [-1.35, 3.63, -1.13], "Si178": [3.94, -0.31, -1.75], "Si114": [-0.13, -1.88, -3.93], "H146": [1.33, -1.96, 3.67], "N132": [-2.29, -3.79, -0.13], "Si165": [3.56, 2.59, -1.25], "N131": [3.97, 1.32, -2.29]}}], "hydrogen's_vibrations_in_r²SCAN": {"charge": "0", "stretches_with_only_that_bond's_atoms_moving_per_cm": [{"bond": "C237–H240", "length_angstrom": 1.093, "with_H": {"harmonic": 3072, "anharmonic_fundamental": 2958}, "with_D": {"harmonic": 2256, "anharmonic_fundamental": 2194}}]}, "run_times": ["r²SCAN relaxation in our DFT code, 6 runs (235 to 236 atoms): 57 to 162 s each on 16 vCPUs (AMD EPYC).", "search of the defect's forms with the learned potential PET-MAD, 3 runs (235 to 239 atoms): 239 to 311 s each on 16 vCPUs (AMD EPYC, Intel Xeon).", "r²SCAN single point with a search for lower states in our DFT code, 4 runs (235 to 236 atoms): 83 to 105 s each on 16 vCPUs (AMD EPYC).", "r²SCAN rough single points on the proposed forms in our DFT code, 3 runs (235 to 239 atoms): 58 to 182 s each on 16 vCPUs (AMD EPYC, Intel Xeon).", "HSE06 relaxation in our DFT code, 3 runs (235 to 236 atoms): 187 to 463 s each on 16 vCPUs (AMD EPYC).", "HSE06 single point with a search for lower states in our DFT code, 4 runs (235 to 236 atoms): 28 to 40 s each on one H200.", "HSE06 relaxation in our DFT code (235 atoms): 16 s on one H200.", "HISS single point with a search for lower states in our DFT code, 4 runs (235 to 236 atoms): 48 to 57 s each on one H200.", "TASK single point with a search for lower states in our DFT code, 4 runs (235 to 236 atoms): 86 to 137 s each on 16 vCPUs (AMD EPYC).", "r²SCAN relaxation in our DFT code, 6 runs (239 atoms): 10 to 15 s each on one H100.", "relaxations with a learned potential, and not DFT, 2 runs (239 atoms): 5 to 13 s each on one shared H100.", "r²SCAN single point with a search for lower states in our DFT code (239 atoms): 11 s on one H100.", "HSE06 relaxation in our DFT code (239 atoms): 16 s on one H100.", "HSE06 single point with a search for lower states in our DFT code (239 atoms): 35 s on one H100.", "HISS single point with a search for lower states in our DFT code (239 atoms): 58 s on one H100.", "r²SCAN displacements of hydrogen in our DFT code (239 atoms): 509 s on 16 vCPUs (Intel Xeon Platinum 8259CL)."]}